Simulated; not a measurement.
{"formula": "BaCr5Se8", "space_group": "C2/m", "property": "magnetic moments under pressure", "method": {"name": "r²SCAN, from cells of slightly less and more volume with the shape and atoms relaxed, at 0 K", "program": "dft", "known_error": "In our tests of r²SCAN on three strongly magnetic metals, the net moment's fall with pressure was within 12% of the measured one in two of them, but three times too small in YFe₂, and in 29 crystals whose d ln m/d ln V was 1 or more, another meta-GGA found no magnetic order in half, and typically differed by a factor of two in the rest."}, "notes": ["r²SCAN can give V, Cr or Mn moments that are too large, or that the real metal lacks, and may then make it far too soft. In one test, on ten metals in which a third or more of the atoms were of those elements and had at least 1 μB, three bulk moduli were 24 to 43% below the measured ones, and the rest within 18%.", "The remaining notes are on the crystal's structure and ground state.", "Without a U, r²SCAN can turn an insulating sulfide or selenide with moments into a metal, as r²SCAN did GaV₄S₈ in our tests, though most such metals had no gap in HSE06 either.", "r²SCAN can give a metal moments that are too large, or that the real one lacks, and can choose the wrong order.", "r²SCAN's large moments on Cr made several metals' volumes over 5% too large in our tests."], "structure": {"cell": {"a": 18.691, "b": 3.765, "c": 8.935, "beta": 105.02}, "sites": [["Ba", "2a", 0, 0, 0], ["Cr", "2d", 0, 0.5, 0.5], ["Cr", "4i", 0.157, 0, 0.4717], ["Cr", "4i", 0.2035, 0, 0.8334], ["Se", "4i", 0.0729, 0, 0.6572], ["Se", "4i", 0.2645, 0, 0.3461], ["Se", "4i", 0.3334, 0, 0.0105], ["Se", "4i", 0.4175, 0, 0.6864]], "relaxed_in": "r²SCAN", "starting_structure": "a calculated one from the Alexandria database"}, "values": {"log_moment_slope_with_log_volume": 0.35, "hydrostatic_bulk_modulus_GPa": 60.7}, "ground_state": {"method": "r²SCAN", "program": "dft", "energy_above_hull_meV_per_atom": 25, "magnetic_order": "ferromagnetic"}, "notes_on_the_results": {"notes": ["With 2% less and more volume (steps of 0.02 in ln V), and the shape and atoms relaxed, in the same magnetic order, the pressure changes by +1.27 and −1.16 GPa, which is a bulk modulus of 60.7 GPa. Each 1% of volume changes a by 0.36%, b by 0.31% and c by 0.39%, and the angles too.", "The integral of the spin density's size, which is 1.33 μB per atom, changes by −0.69% when squeezed and by +0.71% when stretched, so d ln m/d ln V is 0.35. The net moment doesn't change."]}, "run_times": {"this_property": ["r²SCAN relaxation in a fixed cell, 7 runs (14 atoms, 360 k-points, spin-polarised): from 65 s (1 step) to 2.1 min (3 steps) on 16 vCPUs (AMD EPYC), summing to 12 min."]}}